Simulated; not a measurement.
{"formula": "Li2TiGeO5", "space_group": "P4/nmm", "property": "the electronic and static permittivities, Born charges and optical vibrations at Γ", "method": {"name": "the dielectric response, starting from the crystal as relaxed in PBE", "program": "our DFT code", "run_in": "PBE", "as_run": ["Our DFT code calculated the response to a field and the vibrations at Γ by perturbation theory in PBE, for the relaxed crystal."], "by_quantity": ["birefringence: PBE, of the electrons alone, at long wavelengths; in size", "refractive index: PBE, of the electrons alone, at long wavelengths"], "in_general": "Perturbation theory gives the electronic permittivity and, except in most magnets, the Born charges. Where it can't take the ground state's functional, another stands in. Harmonic vibrations give the ions' part. Against measurements, r²SCAN's electronic permittivity was typically 5% off (HSE06's 2%), at worst 31% high or 66% low, and the top frequency 3%. Across 120 crystals, r²SCAN's static permittivity was typically 4% off below 20, and 21% above. Our DFT code gives the electrons' response and force constants. A repeat uses VASP. Our own scripts take slopes where runs give only forces or Berry phases, impose symmetry and sum rules, find the modes, and apply Gonze and Lee's formulas."}, "notes": ["Our DFT code calculated the response to a field and the vibrations at Γ by perturbation theory in PBE, for the relaxed crystal."], "caution": "Some of these results are doubtful; see the notes after them.", "values": {"electronic_permittivity": 3.69, "static_permittivity": null, "refractive_index": 1.92, "birefringence": 0.109, "lowest_optical_vibration_at_Γ_in_cm⁻¹": -70, "highest_vibration_at_Γ_without_the_longitudinal_shift_in_cm⁻¹": 830, "highest_vibration_at_Γ_with_the_longitudinal_shift_in_cm⁻¹": 907}, "structure": {"origin_choice": 2, "cell": {"a": 6.653, "c": 4.537}, "sites": [["Li", "4d", 0, 0, 0], ["Ti", "2c", 0.25, 0.25, 0.3947], ["Ge", "2b", 0.75, 0.25, 0.5], ["O", "2c", 0.25, 0.25, 0.7707], ["O", "8i", 0.25, 0.5362, 0.2669]], "relaxed_in": "PBE", "starting_structure": "a calculated one from the Materials Project"}, "notes_on_the_results": {"notes": ["Electronic permittivity ε∞, with the ions held: 3.82 in the plane of a and b and 3.41 along c, with a mean of 3.69. Well below the gap and above the vibrations, the mean gives a refractive index of 1.920, and the birefringence is 0.109, with the lower index for a field along c.", "Born charges in e, as means over directions: Li +1.15 (principal values +0.98, +1.07 and +1.41), Ti +4.11 (principal values +3.21, +4.55 and +4.55), Ge +3.41 (principal values +2.26, +3.98 and +3.98), O1 −1.67 (principal values −2.90, −1.05 and −1.05), O2 −2.04 (principal values −3.35, −1.43 and −1.33).", "The static permittivity is too unsure to count as a result. A vibration at Γ is imaginary, at 70i cm⁻¹, so in PBE the crystal would distort, unless zero-point motion or heat holds it. The ions' response holds only at a minimum. Moving the atoms along the vibration at 70i cm⁻¹ would lower the space group to Aem2 or Pmn2_1, or further, depending on how its components are combined. From the electrons and the real vibrations alone, the static permittivity would be 11.8 in the plane of a and b and 9.44 along c, with a mean of 11.0.", "Optical vibrations at Γ, without the longitudinal shift, run from 70i to 830 cm⁻¹, and number 51. The lowest one's kinetic energy is 57% Li and 41% O, and the highest one's 78% O and 18% Ti. With the field that a long polar wave brings, the highest frequency in any direction is 907 cm⁻¹.", "By site, the lowest vibration's kinetic energy is 57% Li and 37% O1."], "on_the_method": {"caveats": ["The static permittivity is too unsure to count as a result. A vibration at Γ is imaginary, at 70i cm⁻¹, so in PBE the crystal would distort, unless zero-point motion or heat holds it."]}}, "run_times": {"this_calculation": ["Our DFT code, PBE DFPT Γ-point phonons, permittivity and Born charges with their ground state (18 atoms, 48 k-points): 91 s on 16 vCPUs (AMD EPYC)."]}}